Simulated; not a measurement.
{"formula": "CuCr2Te4", "space_group": "Fd-3m", "property": "phonon-limited electrical resistivity", "method": {"name": "Harmonic phonons and their coupling to each spin's electrons by linear response in PBEsol, without spin–orbit coupling, and then the Boltzmann equation with the spins held in the ground state's order, whose result our own script scales to the converged plasma energies", "program": "dft", "known_error": "It leaves out magnons and disorder of the spins, and in our tests it gave 0.24 to 0.79 times the measured resistivities of seven magnets that are ordered at 300 K, and Fe's current a polarisation of 21%, against 77% measured in a film (arXiv:2412.20531)."}, "notes": ["The mesh of phonons stands for a supercell 11 Å wide.", "The current is shared between the spins by Ziman's formula, as if only phonons scattered, and no collision flipped a spin.", "Magnons and disorder of the spins are left out. They add to the resistivity and mix the two spins' currents, the more so the nearer the ordering temperature is, which isn't calculated here.", "A magnet's phonons are interpolated plainly, with no correction from the mesh for the Fermi surface, which can put λ a fifth or more off.", "These numbers are for spins that are held in order, which can itself make directions differ. If the real crystal orders only below 300 K, or not at all, then at 300 K its current isn't polarised, and any disordered moments may scatter more than the phonons do.", "It's in PBEsol since we don't run r²SCAN's linear response on magnets.", "The remaining notes are on the crystal's structure and ground state.", "r²SCAN+rVV10 can give a metal moments that are too large, or that the real one lacks, and can choose the wrong order."], "values": {"resistivity_300K_microohm_cm": 59, "current_weighted_mean_free_path_300K_nm": 16, "currents_spin_polarisation_towards_the_majority_percent": -69, "carriers_by_spin": {"majority": {"plasma_energy_eV": 1.4, "states_at_fermi_level_per_eV_per_atom": 0.37, "electron_phonon_coupling_lambda": 0.64, "transport_electron_phonon_coupling": 0.66}, "minority": {"plasma_energy_eV": 1.5, "states_at_fermi_level_per_eV_per_atom": 0.084, "electron_phonon_coupling_lambda": 0.14, "transport_electron_phonon_coupling": 0.14}}}, "structure": {"origin_choice": 2, "cell": {"a": 11.141}, "sites": [["Cu", "8a", 0.125, 0.125, 0.125], ["Cr", "16d", 0.5, 0.5, 0.5], ["Te", "32e", 0.2562, 0.2562, 0.2562]], "relaxed_in": "r²SCAN+rVV10", "starting_structure": "a calculated one from the Materials Project"}, "measured": ["The measured Curie temperature of its Cr atoms is 327 K, by magnetisation measurements, on a powder (Röseler et al., Journal of Materials Chemistry C, 2026)."], "ground_state": {"method": "r²SCAN+rVV10", "program": "dft", "energy_above_hull_meV_per_atom": 0, "magnetic_order": "ferromagnetic"}, "notes_on_the_results": {"notes": ["The values aren't for the structure given, but for the one to which it relaxes again in PBEsol without dispersion forces, where its volume is 3.7% smaller. The moments within its atoms' spheres are 12% below the ground state's, and its net moment is 5.35 μB per formula unit, against the ground state's 5.46.", "Any mean free path isn't scaled to the converged plasma energies, and its convergence wasn't checked. With an eighth of the points on the mesh for the Fermi surface, the resistivity differs by 1%. For any spin that carries much of the current, the full mesh's density of states is within 3% of the converged one. The phonons' own mesh wasn't refined. At q = (0.5, 0.5, 0.5) in the reciprocal axes of the cell that is given, where a distortion would double the primitive cell, the phonons are merely interpolated, so an instability there could be missed."]}, "run_times": {"this_property": ["PBEsol single point, 2 runs (14 atoms, spin-polarised): 11 s (3×3×3 k-mesh) and 29 s (7×7×7 k-mesh) on 4 vCPUs (AMD EPYC).", "PBEsol relaxation (14 atoms, 5×5×5 k-mesh, spin-polarised, 5 steps): 10 s on 16 vCPUs (AMD EPYC).", "PBEsol DFPT electron–phonon coupling with its ground state and Boltzmann resistivity (14 atoms, 108 k-points, 4-point q-mesh, 2,048-point fine k- and q-mesh, spin-polarised): 49 min on 60 vCPUs (Intel Xeon).", "Together these used 49 vCPU-hours."]}}